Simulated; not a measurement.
{"formula": "AlH3", "space_group": "R-3c", "property": "relaxed structure and ground state", "method": {"name": "PBE", "program": "dft", "in_general": "The crystal is relaxed with density functional theory in a plane-wave PAW code, using PBE, a GGA functional, with spin. DFT starts from a learned potential's guess (PET-MAD or PET-OMat) where that lies near the starting structure, and from the starting structure too where the guess goes far. A few collinear magnetic orders are tried wherever a moment survives, and the relaxation keeps the starting symmetry unless such an order lowers it. All this is at 0 K, for perfectly ordered crystals, without zero-point energy, spin–orbit coupling, a Hubbard U or long-range dispersion forces."}, "structure": {"cell": {"a": 4.49, "c": 11.843}, "sites": [["Al", "6b", 0, 0, 0], ["H", "18e", 0.3745, 0, 0.25]], "relaxed_in": "PBE", "starting_structure": "a calculated one from the Materials Project", "before_relaxation": {"space_group": "R-3c", "cell": {"a": 4.407, "c": 11.711}, "sites": [["Al", "6b", 0, 0, 0], ["H", "18e", 0.3674, 0, 0.25]]}}, "values": {"volume_Å3_per_atom": 8.62, "density_g_per_cm3": 1.45, "formation_energy_eV_per_atom": -0.003, "band_gap_eV": 2.13, "least_direct_gap_eV": 2.24, "magnetic_order": "none"}, "notes_on_the_results": {"notes": ["Relaxed AlH₃: space group R-3c, 8 atoms in the primitive cell, 8.62 Å³ per atom, 1.45 g/cm³", "Neighbours: Al has 6 H at 1.72 Å [AlH₆ octahedron]. H has 2 Al at 1.72 Å (142° apart). The shortest Al–Al distance is 3.26 Å.", "Formation energy: −0.003 eV per atom, from fcc Al (space group Fm-3m) and H₂ molecules.", "Magnetism: no moments survive from a start with parallel spins.", "Band gap (PBE): 2.13 eV, indirect, from a point near k = (0, 0.29, 0.81) to Γ. The least direct gap is 2.24 eV, at Γ. Here k is in the reciprocal axes of the conventional cell."]}, "run_times": {"this_calculation": ["PBE single point, 2 runs (8 atoms): 3 s (5×5×5 k-mesh, spin-polarised) and 3 s (9×9×9 k-mesh) on 4 vCPUs (AMD EPYC).", "PBE relaxation (8 atoms, 5×5×5 k-mesh, 6 steps): 3 s on 4 vCPUs (AMD EPYC).", "PBE single point with band energies, 3 runs (8 atoms, 5×5×5 k-mesh): from 2 s (bands at 22 k-points) to 3 s (bands at 102 k-points) on 4 vCPUs (AMD EPYC), summing to 7 s.", "Together these used 64 vCPU-seconds."]}}